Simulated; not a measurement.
{"formula": "Y3InN", "space_group": "P6_3/mmc", "property": "plasma frequency and Fermi velocity", "method": {"name": "r²SCAN", "program": "The DFT code and BoltzTraP2 26.3.1", "known_error": "In our tests on 28 metals, its plasma frequencies missed the measured ones by 13% in the median and were mostly too high, most of all in the magnets Fe and FeSn, at 1.7 and 2.6 times the measured."}, "notes": ["BoltzTraP2 interpolated the bands from 480 irreducible k-points. The sums over the Fermi surface are at 300 K, without spin–orbit coupling. The plasma frequency is Drude's, unscreened. All electrons are taken to have one mean free path λ, which isn't calculated. Correlations that make electrons heavier are left out.", "These are the figures of the magnetic order that is given, and can change much with that order.", "The remaining notes are on the crystal's structure and ground state.", "r²SCAN can give a metal moments that are too large, or that the real one lacks, and can choose the wrong order."], "caution": "The crystal's structure or ground state is in some doubt; see the notes after the results.", "structure": {"cell": {"a": 6.754, "c": 5.822}, "sites": [["Y", "6h", 0.8383, 0.6766, 0.25], ["In", "2c", "1/3", "2/3", 0.25], ["N", "2a", 0, 0, 0]], "relaxed_in": "r²SCAN", "starting_structure": "a calculated one from the Alexandria database"}, "values": {"plasma_frequency_eV": 1.38, "rms_fermi_velocity_1e5_m_per_s": 2.43, "resistivity_times_mean_free_path_1e-16_ohm_m2": 66.4, "lowest_plasma_frequency_eV": 1.26, "highest_plasma_frequency_eV": 1.59, "resistivity_times_mean_free_path_along_best_axis_1e-16_ohm_m2": 56.4, "resistivity_times_mean_free_path_along_worst_axis_1e-16_ohm_m2": 72.9, "spin_polarisation_of_current_percent": 69}, "ground_state": {"method": "r²SCAN", "program": "dft", "energy_above_hull_meV_per_atom": 77, "magnetic_order": "ferromagnetic", "kind_of_order_is_decided_in_this_method": false}, "notes_on_the_results": {"notes": ["The plasma frequency is 1.26 eV in the ab plane and 1.59 along c, with a root mean square of 1.38.", "The resistivity times λ is 72.9 × 10⁻¹⁶ Ω m² in the ab plane and 56.4 along c, with a harmonic mean of 66.4.", "The mean plasma frequency is 1.27 eV for the majority spin and 0.54 eV for the minority spin, which add in squares. In these sums the two spins have 0.25 and 0.04 states per eV and atom, with root-mean-square velocities of 2.39 and 2.70 × 10⁵ m/s. With one relaxation time, the current's spin polarisation is 69%, in favour of the majority spin.", "The remaining notes are on the crystal's structure and ground state.", "The crystal lies 77 meV per atom above another structure of this formula, one built by analogy with a form of Dy₃InN, in space group Pm-3m.", "The magnetic order is undecided, since a rougher run with opposed spins, which are slight within the atomic spheres, ended near or below parallel spins and wasn't followed up."]}, "run_times": {"this_property": ["r²SCAN single point with band energies, 7 runs (10 atoms, 576 k-points, spin-polarised): from 18 s (bands at 40 k-points) to 31 s (bands at 480 k-points) on 16 vCPUs (AMD EPYC), summing to 3.0 min.", "BoltzTraP2, band interpolation and Boltzmann transport, 4 runs (10 atoms): from 4 s (12 bands, 40 irreducible k-points) to 7 s (14 bands, 480 irreducible k-points) on 4 vCPUs (AMD EPYC), summing to 21 s.", "Together these used 49 vCPU-minutes."]}}